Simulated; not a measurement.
{"formula": "BeI2", "space_group": "Ibam", "property": "point defect", "of": {"defect": "interstitial Cu"}, "method": {"name": "HSE06 supercell at one k-point, with the atoms held where r²SCAN+rVV10 left them after a search in PBEsol, and corrected for its size", "program": "VASP 6.6.1, with our DFT code for the band gap and the permittivities, and pydefect 0.10.1 for the correction"}, "notes": ["Charges from +3 to −3 were calculated, in a supercell of 48 atoms whose images lie 12.0 Å apart. There, at one mean-value k-point, away from Γ, VASP relaxed 18 defect structures with PBEsol, and then, with r²SCAN+rVV10, the best at each charge that the defect held. A relaxation stops, often at its first step in the second functional, once it is predicted to gain under 4 meV more in the first or 8 meV in the second, and that gain is counted. One that runs out of steps may have up to 50 meV left. The size correction (after Kumagai and Oba) uses a static permittivity of 4.0 to 6.1 by axis.", "Where Cu has a partly filled d or f shell, its levels are less sure, since its structures and spins come from semilocal functionals, and a hybrid too can misplace such a shell.", "Only the nearest neighbours are listed, so longer bonds may be left out.", "The remaining notes are on the crystal's structure and ground state.", "A real form can lie above another if it is made at high pressure or temperature. DFT can also misrank two forms, as r²SCAN puts rutile above anatase, and hcp Co above bcc.", "The gap of a halide in r²SCAN+rVV10 is typically 25 to 35% too narrow, by our tests.", "With spin–orbit coupling a gap in r²SCAN+rVV10 is usually too narrow, so it needn't be nearer the real one than the gap without."], "caution": "Some of these results are doubtful; see the notes after them.", "values": {"host_band_gap_eV": 4.78, "stable_charges": [1, -1], "transition_levels": [{"charges": "+1/-1", "above_valence_band_eV": 3.17, "below_conduction_band_eV": 1.61}]}, "structure": {"cell": {"a": 5.985, "b": 11.329, "c": 6.01}, "sites": [["Be", "4a", 0, 0, 0.25], ["I", "8j", 0.224, 0.1186, 0]], "relaxed_in": "r²SCAN+rVV10", "starting_structure": "a measured one from the Crystallography Open Database"}, "ground_state": {"method": "r²SCAN+rVV10", "program": "our DFT code", "energy_above_hull_meV_per_atom": 13, "magnetic_order": "none"}, "notes_on_the_results": {"notes": ["VASP then ran HSE06 on four of the defect's structures and on the perfect cell, with the atoms held. Those are the states that were stable in r²SCAN or might become so, with any other spin that lay lowest in PBEsol but that neither of the two could hold, and the hybrid hasn't tested any other charge. The valence-band top is the perfect cell's highest level, moved by r²SCAN's step from its k-point to the true top, and the gap of 4.8 eV is HSE06's by our DFT code. These values leave out spin–orbit coupling, which narrows the ground state's gap by 0.34 eV.", "As the Fermi level rises through the gap, the defect's charge goes from +1 to −1. (+1/−1) lies 3.17 eV above the valence-band top and 1.61 eV below the conduction-band bottom. It takes more than one electron at once (negative U), and there the charge 0 lies 0.47 eV higher.", "Counting from the valence-band top, the study from r²SCAN+rVV10's energies, in the same gap, has (+1/−1) at 3.04 eV.", "At a charge of +1, it has 4 I at 2.64 Å and 2 Be at 2.99 Å. At a charge of −1, it has 2 Be at 2.16 Å, and 2 Be atoms have moved 1.2 Å towards it.", "HSE06 often makes so wide a gap too narrow, by a few tenths of an eV or, in the widest, by over 2 eV, so levels may lie further from one edge or both than is given, and one just inside the true gap may be missed.", "The remaining notes are on the crystal's structure and ground state.", "The crystal lies 13 meV per atom above another structure of this formula, a measured one (COD 1526855) in space group I4_1/acd."], "on_the_method": {"known_error": "This sort of defect wasn't checked systematically, but donors' levels deeper than 0.1 eV were 0.3 eV from measured ones on average, and anion vacancies' 0.5 eV."}}, "run_times": {"this_property": ["Our DFT code, r²SCAN single point, 2 runs (6 atoms): 6 s (48 k-points) and 10 s (200 k-points) on 4 vCPUs (AMD EPYC).", "Our DFT code, r²SCAN single point with band energies, 3 runs (6 atoms, 48 k-points): from 6 s (bands at 11 k-points) to 11 s (bands at 77 k-points) on 4 vCPUs (AMD EPYC), summing to 24 s.", "Our DFT code, HSE06 single point with band energies (6 atoms, 32 k-points, bands at 4 k-points): 47 s on 16 vCPUs (Intel Xeon).", "Our DFT code, r²SCAN single point with band energies (6 atoms, 5×5×5 k-mesh, bands at 4 k-points): 6 s on 4 vCPUs (Intel Xeon).", "Our DFT code, r²SCAN DFPT Γ-point phonons, permittivity and Born charges with their ground state (6 atoms, 48 k-points, further k-points of its own for the field's response): 17 s on 16 vCPUs (Intel Xeon).", "pydefect, finite-size charge corrections, 23 runs: 1 to 3 s each on 4 vCPUs (AMD EPYC), summing to 45 s.", "Its runs, timed or not, include those on the perfect crystal, and the semilocal search for the defect's structures."]}}